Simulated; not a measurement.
{"formula": "Li2CuBr2Cl", "space_group": "Cmc2_1", "property": "spin–orbit splittings at the band edges", "method": {"name": "r²SCAN with spin–orbit coupling", "program": "dft", "known_error": "In our tests on 11 semiconductors with no atom heavier than tellurium, r²SCAN's split-off energies were typically 5% under the measured ones (in Carrier and Wei, arXiv:cond-mat/0403409), while its gaps are usually too narrow, and its spin splittings have had only one test against measurement (Sakano et al., arXiv:1205.3005)."}, "notes": ["The bands, and so the gap, were made self-consistent with spin–orbit coupling, with no atom moved.", "Coordinates of k are in the reciprocal axes of the conventional cell.", "The remaining notes are on the crystal's structure and ground state.", "r²SCAN binds monovalent Cu in halides too weakly against divalent Cu and the metal, by 0.3 to 0.5 eV for each Cu atom in our tests against measurement. So it makes the real CuCl, CuBr and CuI unstable, and halides with less Cu too stable.", "r²SCAN puts Cu's and Ag's filled d levels too high, so such a compound's gap is typically 1 to 2 eV too narrow, and can close."], "values": {"r²SCAN_gap_without_the_coupling_eV": 2.71, "r²SCAN_gap_with_the_coupling_eV": 2.65, "valence_top_at": "near k = (0, 0.08, 0)", "conduction_bottom_at": "Γ", "valence_spin_splitting_meV": 17, "valence_spin_splitting_coefficient_α_eV_Å": 0.12, "conduction_spin_splitting_meV": 0, "conduction_spin_splitting_coefficient_α_eV_Å": "under 0.05"}, "structure": {"cell": {"a": 12.16, "b": 6.915, "c": 6.491}, "sites": [["Li", "8b", 0.1581, 0.1782, 0], ["Cu", "4a", 0, 0.345, 0.4737], ["Br", "8b", 0.1616, 0.1726, 0.6104], ["Cl", "4a", 0, 0.3449, 0.1172]], "relaxed_in": "r²SCAN", "starting_structure": "a calculated one from the Alexandria database"}, "ground_state": {"method": "r²SCAN", "program": "dft", "energy_above_hull_meV_per_atom": 40, "magnetic_order": "none"}, "notes_on_the_results": {"notes": ["Without the coupling, neither edge is a threefold level that lies clear of the other bands, so no split-off energy is given.", "Spins at the valence edge: the band's two branches lie 17 meV apart. The edge lies 0.076 Å⁻¹ from Γ, where time reversal makes them meet, and 5.1 meV higher than the band there. Near Γ they part by 2αk, with a linear coefficient α of 0.12 eV Å along [0 1 0] and next to nothing across it. The spins keep mostly to one axis, along [1 0 0]. Their component along it makes up 100% of their squared length, with each direction of k weighted by its splitting squared. Rashba's pattern makes up 49% of the spins' squared length, with the same weights.", "Spins at the conduction edge: the band's two branches lie within 1 meV of each other. Near Γ they have no splitting that is linear in k, or one with a coefficient under 0.05 eV Å. The fit gives about 0.022, which is too small to be resolved here."]}, "run_times": {"this_property": ["r²SCAN+SOC single point with band energies (12 atoms, 36 k-points, with a search for the band edges over many further k-points): 37 s on 16 vCPUs (Intel Xeon)."]}}